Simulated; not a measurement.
{"capacitor": "A film of wurtzite Ga₀.₆₇Sc₀.₃₃N (0001), 8 cation planes thick, at the polar bulk's lattice, between Al(111) electrodes", "model": "It's a periodic stack at 0 K, which starts as one domain with abrupt, coherent interfaces, though the search may move their outermost anions. One slab of the electrode joins the film's top to the next image's bottom, which shorts the capacitor. The cell's area is 28.4 Å², each plane has 3 of the film's cations, and the electrodes are strained onto it. The alloy is one ordered arrangement, with the same composition in every layer, and its rarer cations in zigzag chains of neighbours across the film, so its gap can differ from a random alloy's. Unless a change is named, the film starts stoichiometric, in whole bilayers. Polarisation is counted from the flat, layered form's, so it points to the metal-polar face.", "method": "Plane-wave PAW DFT in VASP 6.6.1 at 520 eV, with 5 irreducible k-points, Gaussian smearing of 0.15 eV and no spin. For each face the learned potential PET-MAD proposed structures, from a basin-hopping search of the registry and the outermost atoms' places, at one orientation of the electrode. Where it found several low ones, they were ranked by three DFT steps each, in a film of 6 cation planes whose middle was held as in the bulk. The whole stack's atoms and its third cell vector were then relaxed in r²SCAN+rVV10, with PET-MAD proposing the steps. Every other method is a single point on that structure. A barrier is the distance from the Fermi level to the film's band edge, extrapolated to its outermost cations along the straight line of the electrostatic potential at its middle's atoms, whose slope is the field. In a polar (001) fluorite that line is fitted with a tail from each face, which falls to 31% a plane, so its field is the one that the middle would have without the faces' distortions. r²SCAN+rVV10's edges are those of a crystal that repeats the film's middle, on a Γ-centred mesh and without spin–orbit coupling. Each other method's edges are those, moved by its difference from r²SCAN+rVV10 in the bulk. r²SCAN+rVV10, PBEsol, LDA and RPBE, whose gaps are too small, are each self-consistent in the whole stack. The values with HSE06's edges keep r²SCAN+rVV10's potential and Fermi level in the stack. The polarisation is the Berry phase of the crystal that repeats the middle, and the displacement field adds the electrons' response to the film's field, by PBEsol's optical permittivity. A layer's offset is null where it lacks a fifth or more of the bulk's anions. A contact is a pair within 1.2 times the sum of its covalent radii, and isn't a bond where anions lie between two metals.", "known_errors": "These ideal interfaces miss our marks against measured ones, which are rough, oxidised and full of defects. Our 52 barriers with HSE06's edges are a mean of 0.6 eV (28%) off, counting three that we couldn't calculate as wholly wrong, and their changes between electrodes 0.47 eV (94%), with 71% of signs right. In GaN the Fermi level always came out too near the valence band, by up to 1.2 eV. In our own tests, HSE06 in the whole stack differed from its edges alone by a mean of 0.15 eV, and by up to 0.7 (25%). An electrode twice as thick moved two stacks' barriers by up to 0.07 eV (3%), and Quantum ESPRESSO matched VASP's PBEsol barriers to a mean of 0.01 eV (under 1%). The barriers' changes on switching also miss our mark. Eight are a mean of 0.7 eV (130%) from measured ones, which is worse than guessing no change. SrRuO₃'s screening length on BaTiO₃ is 2.1 and 3.4 times two measured ones. An electrode twice as thick moved two stacks' changes by 0.05 eV (14 and 10%). Faces of nearly the same energy can have very different barriers, and the search can miss a lower one. Between HfO₂, Hf₀.₅Zr₀.₅O₂ and ZrO₂ on one electrode, beyond the usual shift between those films, 30% of the barriers differed by over 0.25 eV (14% of their mean), and the worst by 2.5 eV, which can reverse the change on switching. So such a difference may come from the face that was found, and not from the film or electrode.", "numerical_checks": "The relaxation took 8 DFT points, and left a largest force of 0.019 eV/Å. A single point with spin ended with no moment over 0.05 µB. A finer k-mesh moves PBEsol's barriers by up to 0.090 eV (2.9% of its gap), and the voltage across the film from 0.223 to 0.170 V (by 24%).", "doubts": ["Some of these results are doubtful; see the notes after them."], "the_film's_bulk": {"lattice": "stress-free", "atoms_in_its_cell": 12, "that_cell's_r²SCAN+rVV10_edges_A": [5.725, 5.725, 5.174], "angles_deg": [90.0, 90.0, 120.0], "gaps_eV": {"r²SCAN+rVV10": 3.49, "PBEsol": 3.05, "LDA": 3.09, "RPBE": 3.19, "HSE06": 4.32}, "the_polar_phase's_r²SCAN+rVV10_polarisation_across_the_film_uC_per_cm2": 114.9, "its_PBEsol_optical_permittivity": 6.32}, "the_electrodes": {"crystal": "fcc Al", "face": "Al(111)", "r²SCAN+rVV10_bulk_a_b_c_A": [3.984, 3.984, 3.984], "principal_strains_to_fit_the_film_percent": [1.6, 1.6], "atomic_planes": 5, "atoms_in_its_first_plane": {"Al": 4}}, "on_switching": {"about": "The downward state is the upward one inverted. Each polarity has its own lowest interfaces, so these include any change in their bonding or registry, which a real electrode may not follow. The effective screening length is ε₀ times the barrier's change over the displacement field's, and is negative where that bonding outweighs the imperfect screening.", "either_electrode": {"electron_barrier_with_the_polarisation_pointing_away_less_towards_it_eV": {"r²SCAN+rVV10": -0.28, "PBEsol": -0.22, "LDA": -0.21, "RPBE": -0.24, "the_methods_agree_in_sign": "yes", "PBEsol_on_a_finer_k-mesh": -0.17}, "r²SCAN+rVV10_effective_screening_length_A": -0.01}}, "polarised_upwards": {"outcome": "It stays polar, with 102% of the bulk's polarisation across its middle.", "between_the_outermost_cation_planes_A": 18.21, "barriers_at_the_bottom_and_top_eV": {"HSE06's edges on r²SCAN+rVV10's line-up": {"for_electrons": [1.51, 1.78], "for_holes": [2.81, 2.53]}, "r²SCAN+rVV10": {"for_electrons": [1.18, 1.45], "for_holes": [2.3, 2.02]}, "PBEsol": {"for_electrons": [0.96, 1.18], "for_holes": [2.08, 1.86]}, "LDA": {"for_electrons": [1.01, 1.22], "for_holes": [2.08, 1.87]}, "RPBE": {"for_electrons": [1.05, 1.29], "for_holes": [2.13, 1.88]}, "PBEsol_on_a_finer_k-mesh": {"for_electrons": [1.05, 1.22], "for_holes": [1.99, 1.82]}}, "upward_field_in_the_film_MV_per_cm": {"r²SCAN+rVV10": 1.5, "PBEsol": 1.2, "LDA": 1.1, "RPBE": 1.3}, "r²SCAN+rVV10_in_the_middle": {"upward_polarisation_of_its_structure_at_no_field_uC_per_cm2": 116.8, "upward_displacement_field_uC_per_cm2": 117.6, "strain_across_the_film_percent": 0.2}, "r²SCAN+rVV10_cation_planes_from_the_bottom": {"height_A": [0.0, 2.59, 5.2, 7.8, 10.38, 12.97, 15.56, 18.21], "cations'_offset_above_their_layer's_anions_A": [2.32, 0.59, 0.6, 0.59, 0.59, 0.59, 0.59, 0.65], "that_offset_in_the_bulk_A": [0.58, 0.58, 0.58, 0.58, 0.58, 0.58, 0.58, 0.58], "states_at_the_Fermi_level_per_eV_and_cation": [0.26, 0.024, 0.002, 0.00034, 0.00021, 0.0018, 0.012, 0.083], "cations'_mean_Bader_charge_e": [0.38, 1.68, 1.7, 1.69, 1.7, 1.7, 1.7, 1.31]}, "r²SCAN+rVV10_interfaces": {"bottom": {"outermost_cations_to_the_electrode's_first_plane_A": 2.48, "that_plane's_buckling_A": 1.32, "outermost_non-metals'_heights_beyond_those_cations_A": {"N": [1.93, 2.06, 2.96]}, "contacts_from_the_film_to_the_electrode": [{"pair": "N–Al", "per_nm2": 35.2, "shortest_and_mean_A": [1.79, 1.86]}, {"pair": "Ga–Al", "per_nm2": 10.6, "shortest_and_mean_A": [2.51, 2.69]}, {"pair": "Sc–Al", "per_nm2": 14.1, "shortest_and_mean_A": [2.86, 3.15]}], "this_face_has_reacted": "The electrode took 3 of the film's N in each cell, against 3 of its cations in a plane.", "Bader_charge_of_the_electrode's_nearer_half_e_per_nm2": 24.57, "outermost_non-metals'_mean_Bader_charges_e": {"N": -2.35}, "search": "PET-MAD relaxed 192 structures, and DFT tried 4. In J/m² over the chosen one they had 0.00, 0.12, 0.19, 0.32 in r²SCAN+rVV10, roughly, and 0.00, 0.14, 0.18, 0.20 on PET-MAD."}, "top": {"outermost_cations_to_the_electrode's_first_plane_A": 2.63, "that_plane's_buckling_A": 0.14, "outermost_non-metals'_heights_beyond_those_cations_A": {"N": [-0.67, -0.67, -0.59]}, "contacts_from_the_film_to_the_electrode": [{"pair": "Ga–Al", "per_nm2": 7.0, "shortest_and_mean_A": [2.6, 2.7]}, {"pair": "Sc–Al", "per_nm2": 10.6, "shortest_and_mean_A": [3.05, 3.16]}], "Bader_charge_of_the_electrode's_nearer_half_e_per_nm2": -0.2, "outermost_non-metals'_mean_Bader_charges_e": {"N": -1.65}, "search": "PET-MAD relaxed 192 structures, and DFT tried 4. In J/m² over the chosen one they had 0.00, 0.08, 0.06, 0.03 in r²SCAN+rVV10, roughly, and 0.00, 0.02, 0.02, 0.16 on PET-MAD."}}, "r²SCAN+rVV10_structure": {"formula": "N24Sc8Ga16Al20", "cell_A": [[5.725, 0.0, 0.0], [-2.862, 4.958, 0.0], [1.877, -0.262, 32.852]], "atoms_x_y_z_A": "Al 4.25 0.61 -5.39; Al 1.44 0.60 -5.36; Al 2.83 3.01 -5.29; Al 0.04 3.08 -4.88; Al 2.69 4.67 -3.14; Al 3.95 2.02 -2.97; N -0.12 2.94 -2.96; N 4.17 0.42 -2.06; Al 1.31 2.15 -1.99; N 1.10 0.33 -1.93; Al -0.20 4.42 -1.83; Sc 5.45 0.04 -0.30; Ga 3.29 2.18 0.10; Ga 0.00 2.94 0.20; N 2.76 4.84 1.92; N 2.96 1.66 1.96; N 0.10 3.07 2.12; Sc -0.92 4.86 2.48; Ga 1.95 3.19 2.64; Ga 4.80 1.51 2.65; N 1.89 3.10 4.58; N 4.74 1.60 4.59; N -0.85 4.84 4.63; Ga 0.03 3.16 5.18; Ga 2.89 1.55 5.20; Sc 2.86 4.83 5.22; N 0.10 3.09 7.14; N 2.96 1.62 7.16; N 2.83 4.83 7.32; Sc -0.85 4.83 7.79; Ga 4.80 1.57 7.80; Ga 1.93 3.14 7.80; N 4.73 1.64 9.75; N 1.86 3.08 9.75; N -0.84 4.84 9.90; Sc 2.83 4.84 10.34; Ga 2.90 1.57 10.40; Ga 0.04 3.15 10.41; N 2.97 1.64 12.34; N 0.11 3.08 12.35; N 2.80 4.84 12.46; Sc -0.87 4.84 12.92; Ga 4.80 1.56 13.00; Ga 1.94 3.15 13.00; N 4.73 1.63 14.94; N 1.87 3.08 14.95; N -0.83 4.83 15.03; Sc 2.85 4.84 15.51; Ga 0.03 3.15 15.58; Ga 2.90 1.55 15.59; N 0.09 3.10 17.54; N 2.95 1.61 17.54; N 2.81 4.85 17.62; Sc -0.89 4.83 18.20; Ga 1.94 3.17 18.21; Ga 4.80 1.55 18.23; Al -0.99 2.75 20.77; Al 1.90 2.79 20.78; Al 3.35 0.26 20.89; Al 0.51 0.30 20.91; Al 3.32 1.98 23.03; Al 0.46 2.00 23.05; Al 1.90 4.42 23.09; Al -0.96 4.45 23.16; Al 4.74 1.15 25.25; Al 3.30 3.59 25.32; Al 1.88 1.17 25.33; Al 0.48 3.58 25.36"}}, "notes_on_the_results": {"doubts": ["In this stack, the bottom electrode's plane 1, counted from the film, rearranged, with atoms 0.6 Å (rms) from its crystal's sites.", "In this stack, the bottom face reacted in the search and isn't abrupt, as the electrode took 3 of the film's N in each cell, against 3 of its cations in a plane."]}, "run_times": ["r²SCAN+rVV10 relaxation of the film's bulk crystal in VASP (12 atoms): 2,626 s on 32 vCPUs (AMD EPYC).", "r²SCAN+rVV10, PBEsol, LDA, RPBE, TASK band edges of the film's bulk crystal in VASP (12 atoms): 239 s on 32 vCPUs (AMD EPYC).", "HSE06 band edges of the film's bulk crystal in VASP (12 atoms): 3,749 s on 32 vCPUs (AMD EPYC).", "r²SCAN+rVV10 Berry phases and PBEsol optical permittivity of the film's bulk crystal in VASP (12 atoms): 886 s on 32 vCPUs (AMD EPYC).", "r²SCAN+rVV10 relaxation of an electrode's bulk crystal in VASP (4 atoms): 194 s on 16 vCPUs (AMD EPYC).", "search for an interface's structure with the learned potential PET-MAD, 2 runs (44 atoms): 216 to 278 s each on 32 vCPUs (AMD EPYC, Intel Xeon).", "first relaxation of a capacitor with the learned potential PET-MAD, 8 runs (56 to 68 atoms): 14 to 23 s each on 8 vCPUs (AMD EPYC, Intel Xeon).", "r²SCAN+rVV10 relaxation of a capacitor in VASP, with steps from PET-MAD, 8 runs (56 to 68 atoms): 967 to 2,042 s each on 32 vCPUs (AMD EPYC, Intel Xeon).", "r²SCAN+rVV10 single point of a capacitor in VASP, with Bader charges by critic2 (68 atoms): 476 s on 32 vCPUs (Intel Xeon).", "PBEsol, LDA, RPBE single points of a capacitor in VASP (68 atoms): 781 s on 32 vCPUs (AMD EPYC).", "PBEsol single point of a capacitor in VASP (68 atoms): 377 s on 32 vCPUs (AMD EPYC).", "r²SCAN+rVV10 single point of a capacitor with spin in VASP (68 atoms): 1,044 s on 32 vCPUs (AMD EPYC).", "r²SCAN+rVV10 band edges and Berry phase of a crystal that repeats the film's middle in VASP (12 atoms): 180 s on 32 vCPUs (AMD EPYC)."]}